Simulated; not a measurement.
{"step": "MoO2Br2* + B* → MoO2Br* + BBr*", "covered_by": "B*, 26 in the cell, or 23.2 a nm²", "face": "Mo(110)", "about": "Part of a network of reactions for the thermal atomic layer deposition of Mo on itself. The slab was cut from the crystal at rev-vdW-DF2's lattice (a = 3.149 Å), and is 6.7 Å thick, with its lowest 50% of atoms held. In rev-vdW-DF2's tests of this slab with Cl, CO and an adatom, a finer k-mesh than the energies' moved an energy of adsorption by up to 0.03 eV (1.5%), a wider cell (where the site was the same) by 0.02 eV (0.8%), and more held layers by 0.02 eV (0.9%), where the percentages are of those energies' mean size. ", "method": "Plane-wave PAW DFT in our DFT code. rev-vdW-DF2 made the structures and vibrations, from starts that learned potentials proposed, and r²SCAN+rVV10, optB88-vdW and RPBE are single points on those structures. optB88-vdW is close kin to rev-vdW-DF2, so their agreement shows little. RPBE has no dispersion, so it binds large fragments too weakly, to the slab and to each other. A star marks what is adsorbed. Energies are electronic, with no zero-point energy unless they say so. PET-MAD ran with D3 dispersion. The slab is Mo64, with its lowest 32 atoms held, in a cell of 1.12 nm² by 25 Å, with a dipole correction. Its k-mesh is 2×2 shifted for structures and 3×3 for energies, which are extrapolated from a Gaussian smearing of 0.2 eV. Each energy had a search for lower electronic states. rev-vdW-DF2's also tested for a magnet, and the other methods have spin only where it found one. In a bond or a structure the slab's atoms are marked (s) and the layer's (l), and z is from the slab's highest atom under the layer alone. Atoms count as bonded within 1.22 times the sum of their covalent radii plus 0.1 Å, and hollows of different stacking aren't told apart. Wavenumbers are with the slab held still, so by the reduced mass the stretch of a bond to one of its atoms is too low, by up to about half where that atom is much the lighter. The layer is held still too, so the stretch of a heavy atom's bond to one of its light atoms can be several times too low. The layer serves as the surface. Its atoms stay near their places in the lowest arrangement found in which all touch the slab, and none of the slab's moves by over about 1.8 Å. Each energy is taken against that layer alone. Whatever the equation names is added to the whole layer. Whether such a layer would form, or last at a process's temperature, isn't tested here. Each reactant and product is at its lowest found, in a cell of its own with the whole layer. But MoO2Br2* was sought by landing the free molecule, so a lower form may lie behind a barrier. A path may pass through such a form, and the values still count from the given one.", "the_layer_alone_in_rev-vdW-DF2": {"copies_by_their_bonds": {"B to 3 Mo": 22, "B to 4 Mo": 4}, "contacts_of_bonding_length_between_copies": {"B–B": 40}}, "search": "The learned potential PET-MAD began 18 scans and 40 guesses with the bonds half made, and refined the lowest. Another search began from a low pose of MoO2Br2* that DFT had relaxed. DFT tried only the lowest few paths, and a lower one may exist. Moves between sites are taken to be faster than the step.", "known_errors": ["Against 15 barriers of small molecules on Ru, Rh, Ir and NiAl, derived from measurements (three are those of functionals that match molecular beams, one of them RPBE), the mean absolute error was 0.41 eV (46% of the mean size) in rev-vdW-DF2, 0.50 (55%) in r²SCAN+rVV10, 0.35 (39%) in optB88-vdW and 0.16 (18%) in RPBE. On average rev-vdW-DF2 put the 7 from the gas 0.56 eV (77%) too low, the 5 splittings on the surface 0.29 eV (31%) too low and the 3 recombinations 0.28 eV (22%) too high. In rev-vdW-DF2, 29 differences between them of over 0.2 eV (0.87 on average) were 58% off, and 86% had the right sign. So rev-vdW-DF2 missed our pass mark (0.2 eV and 25%, with differences under 50% off and 85% right in sign). RPBE met it. Trends between faces are barely tested. No measured case had a halogen, a precursor or a large ligand, or was on Mo or a silicide.", "In all 26 whole reactions that were checked against tabulated enthalpies (of metal halides, carbonyls and RuO₄), all four methods put the way from the gaseous precursor to the film too far uphill, by a mean 1.6 to 1.9 eV a molecule (47% to 57% of the mean size). Their spread doesn't show this error, and how it's shared among the steps is unknown.", "That check is of clean faces. Among spectators only two values were checked, water's binding among O on Ru and CO's barrier to burning among O on Rh (with 0.44 of a layer, against the measured 0.5), and the mean absolute error was 0.18 eV (20% of the mean size) in rev-vdW-DF2, 0.33 (37%) in r²SCAN+rVV10, 0.18 (21%) in optB88-vdW and 0.27 (30%) in RPBE. These are too few for a pass.", "A lower arrangement may exist. A fragment that is no step's reactant has seldom had such a start.", "Of 161 random states and tops on covered faces, a search twice as long from another seed found one lower by over 0.1 eV for 29 (18%), by 1.12 eV at most, and only a higher one for 25. It found one for 1 of the 2 that had none.", "In 14 random cases with no spin in the narrower cells, VASP's r²SCAN+rVV10 gave the saddles' heights over their two ends within 0.008 eV of this program's on average (1.0% of their mean size), and 0.04 eV at worst."], "outcome": "The top is a saddle that was converged on DFT's forces, with a negative curvature along its mode. DFT relaxations from its two sides gave the structures before and after it. Those could stop at 0.05 eV/Å, so either may be a shelf and no true minimum.", "top_above_the_reactants_eV": {"covered": {"rev-vdW-DF2": 0.78, "r²SCAN+rVV10": 0.93, "optB88-vdW": 0.79, "RPBE": 0.97, "range": "0.19 eV, 22% of their mean size (0.15 eV without RPBE)"}, "clean": {"rev-vdW-DF2": 1.04, "r²SCAN+rVV10": 1.1, "optB88-vdW": 1.03, "RPBE": 1.04}}, "rise_of_the_top_from_the_clean_face_eV": {"rev-vdW-DF2": 2.32, "r²SCAN+rVV10": 2.84, "optB88-vdW": 2.35, "RPBE": 1.81, "range": "1.03 eV, 44% of their mean size (0.52 eV without RPBE)", "signs": "agree"}, "rates": {"about": "By transition-state theory, at kT/h over the highest in free energy of the top and the two sides, with no tunnelling, diffusion or count of equivalent paths. Where two fragments meet, a constant is per site, and is to be multiplied by both coverages. The adsorbate's atoms vibrate harmonically on a rigid slab, with imaginary modes and those under 50 cm⁻¹ raised to that, which understates the entropy of what is loosely bound. They leave out the layer's own vibrations and the entropy of its arrangements. The products apart have no energy here, so no rise to them is counted.", "°C": [200, 300, 400], "forward": {"rev-vdW-DF2_zero_point_change_to_the_top_eV": -0.03, "rev-vdW-DF2_prefactor_over_the_top_at_300_°C_per_s": "2.4e+12", "log10_rate_constant_per_s": {"rev-vdW-DF2": [4.3, 5.8, 6.8], "r²SCAN+rVV10": [2.8, 4.5, 5.7], "optB88-vdW": [4.3, 5.7, 6.8], "RPBE": [2.4, 4.2, 5.4], "range": [1.9, 1.6, 1.4], "range_without_RPBE": [1.5, 1.3, 1.1]}}}, "in_rev-vdW-DF2": {"apart": {"MoO2Br2*": "Mo to 3 B; O to 2 B", "B*": "B to 6 B and 1 Mo"}, "along_the_path": {"before": {"eV_against_the_top_on_the_structures_mesh": -0.24, "parting_Mo1–Br3_Å": 2.51, "forming_Br3–B6_Å": 3.56, "bonded": "Mo to 4 B; O to 2 B; B to 6 B and 1 Mo"}, "top": {"eV_against_the_top_on_the_structures_mesh": 0.0, "parting_Mo1–Br3_Å": 2.68, "forming_Br3–B6_Å": 2.55, "bonded": "Mo to 5 B and 1 Mo; O to 2 B; B to 6 B and 1 Mo"}, "after": {"eV_against_the_top_on_the_structures_mesh": -0.53, "parting_Mo1–Br3_Å": 3.88, "forming_Br3–B6_Å": 1.95, "bonded": "Mo to 5 B and 1 Mo; O to 2 B; B to 5 B and 1 Mo"}}, "at_the_top": {"bonds_to_the_slab_Å": {"Mo1–B(l)": [2.5, 2.51, 2.53, 2.62, 2.69], "Mo1–Mo(s)": [3.43], "O4–B(l)": [1.46, 1.49], "B6–B(l)": [1.75, 1.8, 1.83, 1.84, 1.85, 1.89], "B6–Mo(s)": [2.42]}, "own_bonds_Å": {"Mo1–Br2": 2.5, "Mo1–Br3": 2.68, "Mo1–O4": 2.13, "Mo1–O5": 1.67}, "bader_charge_e": -0.81, "bader_charges_e": {"Mo1": 1.86, "Br2": -0.37, "Br3": -0.35, "O4": -1.52, "O5": -0.65, "B6": 0.22}, "work_function_eV": {"the_layer_alone": 5.95, "with_it": 5.98}, "wavenumbers_cm-1": "65i 50 58 83 112 126 133 163 171 209 249 344 403 499 598 604 625 969", "structure_Å": "Mo1 0.00 0.00 3.21; Br2 -1.60 -1.63 4.22; Br3 1.68 -1.71 4.39; O4 -1.89 0.61 2.42; O5 0.32 1.16 4.37; B6 1.41 -2.84 2.12; Mo(s) 0.38 -0.18 -0.20; B(l) 1.83 0.75 1.66; B(l) -1.26 1.19 1.24; B(l) 0.42 1.79 1.47; B(l) 1.56 -1.05 1.56; B(l) 0.09 -1.92 1.33; B(l) -3.13 0.15 1.73; Mo(s) 1.36 -2.87 -0.31; B(l) 2.96 -2.08 1.49; B(l) 1.22 -4.59 1.58; B(l) -0.19 -3.60 1.57; B(l) 2.69 -3.75 1.33"}}, "notes": ["The equation's B* is a further atom on the whole layer, which is often bound more weakly than the layer's own, and its coverage isn't the layer's. Handing the same piece to the layer's own atoms is another step, the plain splitting."], "doubts": ["Some of these results are doubtful; see the notes after them."], "notes_on_the_results": {"doubts": ["In MoO2Br2* one Mo–O bond is 2.19 Å, against another's 1.67, so that ligand has nearly left.", "On PET-MAD 97 of 112 starts of MoO2Br2* on the clean face broke up, so it may split as it lands. Its state is only the lowest that stayed whole."]}, "run_times": ["a search for a fragment's layers with the learned potential PET-MAD (90 atoms): 1,291 s on 16 vCPUs (AMD EPYC).", "anneals by molecular dynamics, and relaxations with a learned potential, and not DFT (90 atoms): 108 s on one shared H100.", "relaxations with a learned potential, and not DFT (90 atoms): 1 s on one shared H100.", "rev-vdW-DF2 relaxation of a slab in our DFT code, 5 runs (90 atoms): 45 to 67 s each on 16 vCPUs (AMD EPYC).", "rev-vdW-DF2 single point on a slab in our DFT code, with a search for lower electronic states, 4 runs (90 to 96 atoms): 34 to 449 s each on 16 vCPUs (AMD EPYC, Intel Xeon).", "a search for a fragment's poses with the learned potential PET-MAD (95 atoms): 925 s on 16 vCPUs (Intel Xeon).", "a search for a step's saddles with the learned potential PET-MAD, 2 runs (96 atoms): 1,763 to 2,313 s each on 16 vCPUs (Intel Xeon).", "rev-vdW-DF2 search for a saddle and its ends in our DFT code, with the learned potential PET-MAD choosing the steps, 2 runs (96 atoms): 4,001 to 7,024 s each on 16 vCPUs (Intel Xeon).", "r²SCAN+rVV10 single point on a slab in our DFT code, with a search for lower electronic states, 2 runs (90 to 96 atoms): 268 to 570 s each on 16 vCPUs (Intel Xeon).", "optB88-vdW single point on a slab in our DFT code, with a search for lower electronic states, 2 runs (90 to 96 atoms): 78 to 79 s each on 16 vCPUs (AMD EPYC, Intel Xeon).", "RPBE single point on a slab in our DFT code, with a search for lower electronic states, 2 runs (90 to 96 atoms): 67 to 146 s each on 16 vCPUs (Intel Xeon).", "rev-vdW-DF2 force constants of an adsorbate by finite differences in our DFT code (96 atoms): 590 s on 16 vCPUs (AMD EPYC)."]}